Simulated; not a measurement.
{"formula": "VP5O15", "space_group": "P2_1/m", "property": "altermagnetism and spin splitting", "method": {"name": "r²SCAN+rVV10", "program": "dft", "known_error": "Its classing of a given order agreed with a second analysis for all 137 antiferromagnets in our tests, so it is as sure as the calculated order and structure."}, "notes": ["These values belong to the calculated collinear order, which may well not be the real one, and another order would have others.", "The remaining notes are on the crystal's structure and ground state.", "Without a U, r²SCAN+rVV10 can turn an insulating oxide or halide with moments into a metal.", "r²SCAN+rVV10 can give a metal moments that are too large, or that the real one lacks, and can choose the wrong order."], "caution": "The crystal's structure or ground state is in some doubt; see the notes after the results.", "values": {"is_altermagnet": false, "largest_spin_moment_within_a_sphere_μB": 0.72}, "structure": {"cell": {"a": 5.06, "b": 13.468, "c": 8.598, "beta": 102.86}, "sites": [["V", "2a", 0, 0, 0], ["P", "2e", -0.035, 0.25, 0.5163], ["P", "4f", 0.1606, 0.5739, 0.679], ["P", "4f", 0.5017, 0.6408, 0.9843], ["O", "2e", 0.1566, 0.25, 0.676], ["O", "2e", 0.5566, 0.25, 0.9654], ["O", "2e", 0.678, 0.25, 0.535], ["O", "4f", -0.0088, 0.5315, 0.7928], ["O", "4f", 0.027, 0.1607, 0.4082], ["O", "4f", 0.1986, 0.1229, 0.9783], ["O", "4f", 0.2815, 0.5064, 0.5841], ["O", "4f", 0.3379, 0.5722, 0.0638], ["O", "4f", 0.3912, 0.6399, 0.7987]], "relaxed_in": "r²SCAN+rVV10", "starting_structure": "a calculated one from the Materials Project"}, "ground_state": {"method": "r²SCAN+rVV10", "program": "dft", "energy_above_hull_meV_per_atom": 106, "magnetic_order": "antiferromagnetic", "kind_of_order_is_decided_in_this_method": false}, "notes_on_the_results": {"notes": ["In the calculated order, spins are parallel out to 8.42 Å, and opposed in all of the V–V pairs at 8.60 Å and in all at 8.95 Å. The real crystal's pattern can be another.", "It isn't an altermagnet, since a translation takes one spin's atoms to the other's, which makes the two spins' bands the same at every k-point. None of the orders that were searched is one.", "The remaining notes are on the crystal's structure and ground state.", "The crystal's relaxation moved far from the starting structure.", "The magnetic order is undecided, since the lowest states are too close to rank with confidence.", "The ground state's Fermi level lies about 0.3 eV above a gap of about 0.4 eV, with 4 electrons between them for every 84 atoms, and less than 0.1 eV below a gap of about 0.8 eV, with 4 holes between them for every 84 atoms."]}}